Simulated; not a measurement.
{"formula": "Mg6In5Bi", "space_group": "Immm", "property": "electric field gradients and quadrupole couplings", "method": {"name": "r²SCAN", "program": "dft", "known_error": "In our tests on 74 crystals, 83 quadrupole couplings of various elements lay typically 10% from the measured ones, and within 25% four times in five, though small ones can be far off."}, "notes": ["The gradients are for atoms at rest. Vzz is the tensor's principal value of largest size. A coupling is the size of eQVzz/h, for the isotope's tabulated quadrupole moment Q (Stone, IAEA, INDC(NDS)-0833, 2021, and for Bi arXiv:2503.19488). A site's number counts its element's sites in the structure's order. The gradients are calculated with harder PAW data than usual, which can change the gradients at elements other than Bi by about a tenth.", "Spin–orbit coupling is left out, which can move the gradients at and beside In and Bi. In our tests it moved some heavy elements' by next to nothing, and Bi's in Bi₂Se₃ by over half."], "caution": "Some of these results are doubtful; see the notes after them.", "structure": {"cell": {"a": 4.618, "b": 8.697, "c": 14.021}, "sites": [["Mg", "4g", 0, 0.246, 0], ["Mg", "8l", 0, 0.25, 0.3322], ["In", "2b", 0, 0.5, 0.5], ["In", "4i", 0, 0, 0.1642], ["In", "4j", 0.5, 0, 0.3241], ["Bi", "2c", 0.5, 0.5, 0]], "relaxed_in": "r²SCAN", "starting_structure": "a calculated one from the Alexandria database"}, "values": {"sites": {"Mg1": {"Vzz_1e21_V_per_m2": 0.19, "asymmetry": 0.61, "isotope": "25Mg", "quadrupole_coupling_size_MHz": 0.915, "highest_NQR_line_MHz": 0.258}, "Mg2": {"Vzz_1e21_V_per_m2": 0.1, "asymmetry": 0.82, "isotope": "25Mg", "quadrupole_coupling_size_MHz": 0.479, "highest_NQR_line_MHz": 0.131}, "In1": {"Vzz_1e21_V_per_m2": -6.98, "asymmetry": 0.3, "isotope": "115In", "quadrupole_coupling_size_MHz": 130, "highest_NQR_line_MHz": 21.6}, "In2": {"Vzz_1e21_V_per_m2": -2.66, "asymmetry": 0.05, "isotope": "115In", "quadrupole_coupling_size_MHz": 49.7, "highest_NQR_line_MHz": 8.27}, "In3": {"Vzz_1e21_V_per_m2": -7.66, "asymmetry": 0.17, "isotope": "115In", "quadrupole_coupling_size_MHz": 143, "highest_NQR_line_MHz": 23.8}, "Bi": {"Vzz_1e21_V_per_m2": -23.5, "asymmetry": 0.24, "Vzz_axis": "along b", "isotope": "209Bi", "quadrupole_coupling_size_MHz": 240, "highest_NQR_line_MHz": 39.8}}}, "ground_state": {"method": "r²SCAN", "program": "dft", "energy_above_hull_meV_per_atom": 52, "magnetic_order": "none"}, "notes_on_the_results": {"notes": ["By Löwdin's projections, Bi's p orbital along the axis of Vzz holds 1.50 electrons, and the two across it 1.22 each on average. These counts move charge from anions to cations, so they compare only between sites with like neighbours, and to about 0.03 electron. In our tests such counts followed large changes of a gradient, but not always those of about 10%.", "At Mg1, Mg2, In1, In2 and In3, a coarser mesh of k-points may change the gradient by up to a quarter, or by 0.04 × 10²¹ V/m² where it is small.", "Where the asymmetry is near 1, Vzz's sign and axis say little."]}, "run_times": {"this_property": ["r²SCAN single point with electric field gradients, 2 runs (12 atoms, 800 eV cutoff): 28 s (324 k-points) and 40 s (675 k-points) on 16 vCPUs (AMD EPYC).", "r²SCAN single point (12 atoms, 324 k-points): 11 s on 16 vCPUs (AMD EPYC).", "Together these used 21 vCPU-minutes."]}}